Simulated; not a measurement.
{"formula": "CaYPd4Sn2", "space_group": "P-6m2", "property": "Bader charges", "method": {"name": "r²SCAN, with Bader's analysis of the density", "program": "our DFT code", "known_error": "In our tests on over 100 crystals, our DFT code's and VASP's mean charges of an element differed by 0.01 e in the median, and by about 0.3 e at most, in perchlorates, where our DFT code's match a calculation with all the electrons."}, "notes": ["Sites are numbered by element in the order of the structure's list, and are given only where an element's atoms differ by 0.05 e or more.", "A Bader charge is not an oxidation state: in a salt it's usually smaller, and in an alloy it also counts how the atoms share the space.", "Our own script averages the atoms' charges, and gives any maximum of the density on a bond between two like atoms of a non-metal or metalloid to those atoms.", "Electrons between the atoms, as in an electride, count as an atom's unless the density has a maximum there.", "The values leave out spin–orbit coupling."], "structure": {"cell": {"a": 4.566, "c": 9.05}, "sites": [["Ca", "1a", 0, 0, 0], ["Y", "1d", "1/3", "2/3", 0.5], ["Pd", "2g", 0, 0, 0.3354], ["Pd", "2h", "1/3", "2/3", 0.1772], ["Sn", "2i", "2/3", "1/3", 0.2502]], "relaxed_in": "r²SCAN", "starting_structure": "a calculated one from the Open Quantum Materials Database"}, "values": {"mean_charges_e": {"Ca": 1.41, "Y": 1.8, "Pd": -0.89, "Sn": 0.18}, "charges_of_unlike_sites_e": {"Pd1": -0.92, "Pd2": -0.86}, "mean_basin_volumes_Å3": {"Ca": 13.4, "Y": 15.1, "Pd": 22.2, "Sn": 23.1}}, "ground_state": {"method": "r²SCAN", "program": "our DFT code", "energy_above_hull_meV_per_atom": 11, "magnetic_order": "none"}, "run_times": {"this_property": ["Our DFT code, r²SCAN single point with Bader charges (8 atoms, 726 k-points): 33 s on 4 vCPUs (AMD EPYC)."]}}